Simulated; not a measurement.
{"material": "amorphous SiO₂/largely crystalline HfO₂ with an oxide layer of Gd", "family": "dipole layers between amorphous silica and largely crystalline hafnia", "design": {"dopant": "Gd", "codopant": null, "share": 50}, "added_cations_1e14_per_cm2": {"Gd": 7.26}, "method": "Learned potentials made this structure. NEP89 quenched the two films, and PET-MAD relaxed them, and then, with every mass set to 25 u, melted the middle of the stack at 5000 K, held it at 3200 K for 4.5 ps, cooled it to 1400 K in 9 ps and then to 100 K, and relaxed it. r²SCAN in VASP at 420 eV (PAW, Γ point, dipole correction) then relaxed it for up to 12 steps, towards 0.12 eV/Å. Atoms tagged 0 stayed where the potentials put them, and those tagged 2 moved as one body. A threshold shift is the vacuum step of a blank, which is the same stack with a layer of HfO₂, less this stack's. The learned potential is poor for open 4f shells, so it melted Y in place of Gd, and only the DFT relaxation tells the two apart. There Gd is trivalent, with its 4f electrons held in the core, so their levels are left out of the gap. Our DFT code has no PAW file of Eu, Gd or Yb with 4f in the core, so VASP calculated these cells. The undoped ones are our DFT code's.", "check_against_measurements": "This method missed its check: for six elements, differences between mean shifts were 0.32 V off, where 0.25 was allowed and predicting no change gives 0.44. That supports a large change's direction, and not its size. The other quantities are unchecked. Measured with Gd alone, in other stacks: about −0.35 V from a cap of unknown dose, though +0.11 V without the gate's silicon overlayer (Caraveo-Frescas et al., Applied Physics Letters, 2012).", "limits": "There is no silicon channel, gate metal or fixed charge, and the layer was put at the interface by hand. The potentials have no explicit long-range electrostatics. PET-MAD's energies favour large dipoles more than r²SCAN's do, so it probably exaggerates differences between layers. The slab's free faces can set its gap. The melt's height is fixed by an assumed volume for each oxide, which the added thickness mostly repeats.", "note": "This is one small glass. Its step scatters from glass to glass by 0.6 to 1.2 V, depending on the layer, so only the mean of many is a prediction. A state's shares are of its weight inside VASP's PAW spheres, and another division would give other shares.", "zero_of_the_shifts": "The blank only adds HfO₂ to HfO₂, which should shift nothing, yet its vacuum step lies 0.26 ± 0.05 V from that of the stack with no layer, for an unknown cause. So the zero of these shifts is unsure by about that much, and those from the blank were mostly more negative than the measured ones.", "threshold_shift_of_all_cells_V": {"mean": -0.396, "standard_error": 0.07, "cells": 127, "mean_from_the_stack_with_no_layer": -0.132}, "r2SCAN": {"vacuum_step_hafnia_less_silica_eV": -2.151, "slab_gap_eV": 3.396, "highest_filled_state_shares": {"Si": 0.0, "O": 0.85, "Hf": 0.0, "Gd": 0.15}, "lowest_empty_state_shares": {"Si": 0.0, "O": 0.14, "Hf": 0.86, "Gd": 0.0}, "threshold_shift_V": 0.546, "largest_force_left_eV_per_angstrom": 0.219, "dopants": {"Gd": {"effective_coordination_number": 5.05, "oxygen_bond_angstrom": 2.266, "share_of_its_oxygens_on_Si": 0.45, "share_of_its_oxygens_on_Hf": 0.59}}, "Si_O_Si_bridges": 40, "oxygens_on_one_Si": 16, "O_O_bonds": 0}, "structure_from_the_learned_potentials": {"cell_angstrom": [10.5, 10.5, 30.0], "elements": "Si Si O O Si O O Si O Si Si Si O O O O Si Si O O O O Si O O O O O Si O Si O O O O O Si O Si O Si O O O O O O O O O Si O Si Si Si Si O Si O O O O O Si Si O O O O O O Si O Hf O Hf O O O O O O O O O Hf O Hf Hf O O O O O O Hf Hf O Hf Hf O O O O O O Hf Hf O Hf Hf Hf O O Hf O Hf O O Hf O Hf O O Hf Hf O Hf O O O O O O Hf O O O O Hf O Hf O O Gd Gd O Gd O O Gd O O Gd O O O O Gd O Gd Gd O O", "tags": "01100001000110100010110101011010010101101011100000010111000111101101010122212111112121121221121211112112222111212221222222221211222111221122111111111111111111111111", "positions_angstrom": [[4.136, 7.156, 6.657], [7.635, 9.848, 12.076], [7.754, 3.226, 11.506], [8.192, 3.64, 8.975], [0.783, 10.255, 6.309], [3.46, 0.611, 9.341], [5.888, 6.121, 8.876], [2.849, 6.417, 11.086], [10.328, 5.417, 8.254], [1.398, 2.364, 6.803], [1.23, 7.497, 6.228], [6.088, 9.108, 14.514], [7.889, 8.358, 11.399], [1.045, 3.868, 6.379], [2.708, 2.764, 10.422], [9.166, 0.664, 9.174], [3.33, 0.616, 7.734], [4.938, 7.411, 9.272], [2.417, 6.853, 12.548], [4.761, 0.127, 7.195], [6.435, 1.856, 13.231], [4.549, 9.517, 14.788], [5.347, 4.935, 7.854], [2.952, 0.754, 12.149], [4.253, 4.158, 8.763], [6.255, 9.574, 12.977], [7.31, 9.97, 7.41], [1.53, 6.402, 10.075], [9.024, 7.154, 11.286], [4.71, 5.647, 6.538], [8.733, 3.958, 10.464], [0.608, 2.029, 8.184], [0.932, 1.259, 5.674], [0.982, 0.803, 10.495], [3.703, 7.352, 8.216], [3.641, 4.972, 11.172], [5.804, 9.42, 7.478], [5.268, 2.73, 10.93], [5.856, 6.734, 16.091], [8.168, 1.87, 7.029], [10.405, 1.656, 9.601], [9.794, 10.191, 6.905], [7.671, 3.406, 15.724], [7.071, 0.585, 11.085], [1.916, 5.696, 18.481], [0.265, 6.257, 5.785], [1.03, 7.616, 7.858], [5.348, 8.243, 6.41], [2.071, 10.156, 7.327], [5.714, 8.797, 8.982], [7.937, 3.423, 7.402], [10.086, 3.015, 10.452], [8.584, 0.428, 7.652], [2.582, 1.168, 10.615], [4.041, 3.674, 10.316], [1.852, 5.22, 16.847], [6.418, 3.913, 7.225], [10.377, 4.962, 6.692], [2.784, 7.264, 5.8], [4.131, 7.39, 10.661], [9.866, 7.161, 12.634], [8.741, 5.529, 10.899], [6.331, 7.522, 14.758], [0.256, 6.779, 9.023], [6.636, 2.081, 11.647], [7.029, 6.963, 17.238], [2.973, 2.084, 7.104], [9.686, 7.612, 9.842], [0.846, 8.879, 5.458], [1.909, 6.486, 15.887], [8.918, 4.305, 6.447], [6.077, 3.612, 15.88], [3.339, 0.321, 24.478], [9.959, 7.319, 23.014], [5.825, 2.069, 22.714], [8.347, 5.457, 20.422], [5.823, 5.568, 22.722], [4.428, 7.302, 20.848], [7.448, 4.744, 18.669], [4.754, 5.526, 19.026], [4.404, 3.844, 20.917], [7.164, 3.819, 20.917], [0.574, 9.067, 22.722], [4.63, 7.416, 16.893], [0.572, 5.57, 22.728], [0.394, 7.379, 18.862], [4.951, 2.67, 15.159], [2.046, 2.07, 24.106], [5.352, 0.301, 18.969], [8.588, 3.818, 24.483], [8.549, 2.074, 22.519], [6.904, 9.367, 18.935], [9.219, 0.311, 20.796], [3.302, 2.076, 22.522], [9.643, 2.324, 18.827], [9.959, 3.819, 23.011], [2.892, 2.037, 20.421], [5.578, 3.206, 17.367], [0.522, 3.782, 19.011], [8.441, 2.197, 20.446], [5.824, 9.068, 22.719], [9.604, 9.011, 18.908], [9.761, 3.822, 20.871], [3.3, 9.067, 22.526], [3.337, 3.818, 24.481], [8.546, 5.568, 22.526], [2.045, 5.568, 24.111], [2.881, 9.056, 20.395], [1.864, 7.297, 20.443], [8.349, 8.913, 20.44], [2.045, 9.067, 24.11], [3.616, 2.254, 16.795], [8.588, 0.321, 24.473], [8.586, 7.319, 24.484], [7.294, 9.067, 24.107], [9.665, 7.345, 20.823], [9.962, 0.319, 23.006], [6.147, 3.818, 24.532], [3.296, 5.568, 22.524], [7.296, 2.07, 24.103], [3.336, 7.318, 24.479], [4.712, 0.319, 23.008], [6.149, 0.321, 24.532], [0.896, 3.817, 24.538], [3.179, 5.602, 20.364], [7.294, 5.567, 24.109], [7.155, 7.154, 20.257], [5.794, 3.676, 19.359], [0.899, 0.32, 24.532], [0.896, 7.321, 24.542], [6.146, 7.319, 24.535], [0.394, 4.405, 16.955], [4.416, 0.296, 20.818], [4.258, 2.163, 19.001], [4.708, 3.818, 23.007], [8.548, 9.065, 22.524], [1.786, 2.176, 18.432], [1.814, 0.296, 20.402], [0.574, 2.071, 22.719], [4.709, 7.317, 23.008], [6.789, 1.698, 19.432], [5.576, 7.389, 18.963], [1.502, 9.17, 14.802], [1.926, 3.874, 20.475], [3.071, 9.049, 16.396], [4.482, 0.993, 13.76], [2.741, 1.222, 15.258], [8.76, 5.231, 17.001], [4.366, 0.338, 17.248], [9.834, 5.536, 19.015], [8.44, 1.347, 14.798], [9.84, 7.209, 17.014], [2.977, 4.116, 16.629], [8.427, 8.942, 16.963], [4.296, 8.957, 18.973], [7.101, 9.939, 15.47], [9.535, 0.231, 16.668], [10.315, 1.972, 14.299], [1.107, 0.55, 13.735], [1.686, 8.951, 18.328], [1.021, 7.243, 14.0], [0.298, 0.432, 18.434], [5.794, 5.2, 15.647], [8.823, 10.376, 13.032]]}, "structure_after_r2SCAN": {"cell_angstrom": [10.5, 10.5, 30.0], "elements": "Si Si O O Si O O Si O Si Si Si O O O O Si Si O O O O Si O O O O O Si O Si O O O O O Si O Si O Si O O O O O O O O O Si O Si Si Si Si O Si O O O O O Si Si O O O O O O Si O Hf O Hf O O O O O O O O O Hf O Hf Hf O O O O O O Hf Hf O Hf Hf O O O O O O Hf Hf O Hf Hf Hf O O Hf O Hf O O Hf O Hf O O Hf Hf O Hf O O O O O O Hf O O O O Hf O Hf O O Gd Gd O Gd O O Gd O O Gd O O O O Gd O Gd Gd O O", "tags": "01100001000110100010110101011010010101101011100000010111000111101101010122212111112121121221121211112112222111212221222222221211222111221122111111111111111111111111", "positions_angstrom": [[4.136, 7.156, 6.657], [7.345, 9.708, 11.875], [7.659, 3.073, 11.484], [8.192, 3.64, 8.975], [0.783, 10.255, 6.309], [3.46, 0.611, 9.341], [5.888, 6.121, 8.876], [2.826, 6.419, 11.076], [10.328, 5.417, 8.254], [1.398, 2.364, 6.803], [1.23, 7.497, 6.228], [5.66, 8.873, 14.234], [7.607, 8.252, 11.142], [1.045, 3.868, 6.379], [2.61, 2.765, 10.369], [9.166, 0.664, 9.174], [3.33, 0.616, 7.734], [4.938, 7.411, 9.272], [2.32, 6.854, 12.516], [4.761, 0.127, 7.195], [6.206, 1.693, 13.128], [4.087, 9.129, 14.446], [5.347, 4.935, 7.854], [2.805, 0.667, 12.044], [4.253, 4.158, 8.763], [5.937, 9.357, 12.717], [7.31, 9.97, 7.41], [1.517, 6.403, 10.061], [8.773, 7.079, 11.161], [4.71, 5.647, 6.538], [8.634, 3.882, 10.488], [0.608, 2.029, 8.184], [0.932, 1.259, 5.674], [0.91, 0.787, 10.471], [3.703, 7.352, 8.216], [3.574, 4.954, 11.17], [5.804, 9.42, 7.478], [5.157, 2.705, 10.864], [5.345, 6.553, 15.875], [8.168, 1.87, 7.029], [10.369, 1.68, 9.584], [9.794, 10.191, 6.905], [7.106, 3.209, 15.511], [6.838, 0.498, 10.94], [1.255, 5.393, 18.268], [0.265, 6.257, 5.785], [1.03, 7.616, 7.858], [5.348, 8.243, 6.41], [2.071, 10.156, 7.327], [5.714, 8.797, 8.982], [7.937, 3.423, 7.402], [10.029, 2.998, 10.494], [8.584, 0.428, 7.652], [2.509, 1.164, 10.544], [3.954, 3.671, 10.286], [1.234, 4.95, 16.634], [6.418, 3.913, 7.225], [10.377, 4.962, 6.692], [2.784, 7.264, 5.8], [4.127, 7.368, 10.664], [9.463, 7.103, 12.59], [8.534, 5.458, 10.848], [6.074, 7.348, 14.633], [0.256, 6.779, 9.023], [6.467, 1.988, 11.565], [6.425, 6.723, 17.112], [2.973, 2.084, 7.104], [9.634, 7.551, 9.834], [0.846, 8.879, 5.458], [1.364, 6.258, 15.758], [8.918, 4.305, 6.447], [5.515, 3.45, 15.619], [2.541, 0.097, 24.16], [9.161, 7.095, 22.697], [5.027, 1.845, 22.397], [7.636, 5.244, 20.115], [5.025, 5.344, 22.404], [3.674, 7.119, 20.535], [6.792, 4.478, 18.401], [4.072, 5.323, 18.774], [3.662, 3.596, 20.605], [6.431, 3.612, 20.632], [-0.224, 8.843, 22.404], [4.084, 7.243, 16.595], [-0.226, 5.346, 22.41], [-0.277, 7.153, 18.561], [4.373, 2.57, 14.862], [1.248, 1.846, 23.789], [4.7, 0.087, 18.723], [7.79, 3.594, 24.165], [7.75, 1.85, 22.201], [6.193, 9.145, 18.714], [8.511, 0.09, 20.466], [2.503, 1.852, 22.205], [8.923, 2.137, 18.543], [9.161, 3.595, 22.694], [2.194, 1.824, 20.103], [4.962, 3.045, 17.088], [-0.172, 3.559, 18.769], [7.715, 1.994, 20.142], [5.026, 8.844, 22.401], [8.891, 8.716, 18.612], [9.019, 3.61, 20.582], [2.502, 8.843, 22.208], [2.539, 3.594, 24.163], [7.748, 5.344, 22.208], [1.247, 5.344, 23.793], [2.164, 8.82, 20.067], [1.143, 7.054, 20.153], [7.635, 8.663, 20.136], [1.247, 8.843, 23.792], [3.095, 2.048, 16.499], [7.79, 0.098, 24.155], [7.788, 7.095, 24.167], [6.496, 8.843, 23.789], [8.921, 7.105, 20.553], [9.164, 0.095, 22.688], [5.348, 3.594, 24.214], [2.498, 5.344, 22.207], [6.498, 1.846, 23.785], [2.538, 7.094, 24.162], [3.914, 0.096, 22.69], [5.351, 0.097, 24.215], [0.098, 3.593, 24.221], [2.452, 5.368, 20.07], [6.496, 5.344, 23.792], [6.436, 6.922, 19.974], [5.097, 3.473, 19.081], [0.101, 0.096, 24.215], [0.098, 7.097, 24.224], [5.348, 7.095, 24.217], [-0.232, 4.156, 16.704], [3.692, 0.088, 20.528], [3.576, 1.934, 18.674], [3.91, 3.594, 22.689], [7.75, 8.841, 22.206], [1.082, 1.964, 18.255], [1.133, 0.072, 20.152], [-0.224, 1.847, 22.401], [3.911, 7.093, 22.691], [6.083, 1.497, 19.157], [4.87, 7.197, 18.696], [0.993, 9.025, 14.569], [1.2, 3.654, 20.241], [2.567, 8.996, 16.123], [4.232, 0.74, 13.625], [2.321, 0.878, 15.053], [8.139, 4.998, 16.701], [3.997, 0.179, 16.896], [9.161, 5.328, 18.742], [8.075, 1.207, 14.628], [9.278, 6.974, 16.701], [2.346, 3.844, 16.39], [7.828, 8.685, 16.6], [3.583, 8.78, 18.634], [6.517, 9.868, 15.186], [8.95, -0.014, 16.417], [9.998, 1.819, 14.147], [0.684, 0.365, 13.376], [1.011, 8.732, 18.132], [0.7, 7.05, 13.821], [-0.41, 0.205, 18.256], [5.28, 5.041, 15.373], [8.535, 10.192, 12.856]]}, "run_times": ["melt and quench of 2 cells with the learned potential PET-MAD, 64 runs (164 atoms): 2,354 to 4,982 s each on 4 vCPUs (AMD EPYC, Intel Xeon).", "r²SCAN relaxation in VASP, 128 runs (164 atoms): 1,077 to 14,718 s each on 16 vCPUs (AMD EPYC, Intel Xeon).", "HSE06 single point in VASP, 4 runs (164 atoms): 1,086 to 1,858 s each on 16 vCPUs (AMD EPYC)."]}